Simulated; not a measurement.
{"formula": "YbFe4Sb12", "space_group": "Im-3", "property": "electric field gradients and quadrupole couplings", "method": {"name": "r²SCAN", "program": "dft", "known_error": "In our tests on 74 crystals, none a known magnet or with a U, 83 quadrupole couplings lay typically 10% from the measured ones, but small ones can be far off, and in four salts with nearly degenerate d orbitals Fe's Mössbauer splittings were mostly 1.6 to 3 times too large."}, "notes": ["The gradients are for atoms at rest. Vzz is the tensor's principal value of largest size. A coupling is the size of eQVzz/h, for the isotope's tabulated quadrupole moment Q (Stone, IAEA, INDC(NDS)-0833, 2021).", "Spin–orbit coupling is left out, which can move the gradients at and beside Yb and Sb. In our tests it moved some heavy elements' by next to nothing, and Bi's in Bi₂Se₃ by over half.", "The gradients are those of the magnetic state, whose order, uneven filling of the orbitals or slight distortion can give a site a gradient or an asymmetry that the structure's symmetry forbids. Where it makes a site's atoms differ, the largest is given. An NQR line leaves out the hyperfine field of that order, which would split it.", "The remaining notes are on the crystal's structure and ground state.", "r²SCAN binds trivalent Yb too weakly, by about 0.6 eV for each Yb atom beyond its usual error, and divalent YbCl₂ by 0.4, in our tests against measurement. It also puts Yb's filled 4f levels too high, which narrows the gap of a compound of divalent Yb or closes it. r²SCAN puts the magnetic metals Cr, Fe and Co too low in energy beside many of their compounds, so one that has been made can seem unstable, most of all where that element is among its competing phases.", "r²SCAN can give a metal moments that are too large, or that the real one lacks, and can choose the wrong order."], "caution": "Some of these results are doubtful; see the notes after them.", "values": {"sites": {"Yb": {"Vzz_1e21_V_per_m2": 0.0}, "Fe": {"Vzz_1e21_V_per_m2": 5.36, "asymmetry": 0.0}, "Sb": {"Vzz_1e21_V_per_m2": -17.8, "asymmetry": 0.41, "Vzz_axis": "along ⟨100⟩", "isotope": "121Sb", "quadrupole_coupling_size_MHz": 233, "highest_NQR_line_MHz": 67.8}}}, "structure": {"cell": {"a": 9.186}, "sites": [["Yb", "2a", 0, 0, 0], ["Fe", "8c", 0.25, 0.25, 0.25], ["Sb", "24g", 0, 0.1596, 0.3354]], "relaxed_in": "r²SCAN", "starting_structure": "a calculated one from the Open Quantum Materials Database"}, "ground_state": {"method": "r²SCAN", "program": "dft", "energy_above_hull_meV_per_atom": 53, "magnetic_order": "antiferromagnetic"}, "notes_on_the_results": {"notes": ["By Löwdin's projections, Sb's p orbital along the axis of Vzz holds 1.21 electrons, and the two across it 1.07 each on average. These counts move charge from anions to cations, so they compare only between sites with like neighbours, and to about 0.03 electron. In our tests an imbalance of under 0.2 electron followed the gradient poorly.", "At Fe, a coarser mesh of k-points may change the gradient by up to a quarter, or by 0.04 × 10²¹ V/m² where it is small.", "The remaining notes are on the crystal's structure and ground state.", "Spin–orbit coupling takes the ground state's density of states at the Fermi level from 0.33 to 0.48 per eV per atom."]}, "run_times": {"this_property": ["r²SCAN single point with electric field gradients, 2 runs (34 atoms, spin-polarised): 81 s (128 k-points) and 86 s (5×5×5 k-mesh) on 16 vCPUs (AMD EPYC).", "r²SCAN single point (34 atoms, 128 k-points, spin-polarised): 2.1 min on 16 vCPUs (AMD EPYC).", "Together these used 78 vCPU-minutes."]}}